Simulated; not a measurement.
{"formula": "Cd2Sn2Sb3As", "space_group": "C2", "property": "plasma frequency and Fermi velocity", "method": {"name": "r²SCAN+rVV10", "program": "The DFT code and BoltzTraP2 26.3.1", "known_error": "In our tests on 28 metals, its plasma frequencies missed the measured ones by 13% in the median and were mostly too high, most of all in the magnets Fe and FeSn, at 1.7 and 2.6 times the measured."}, "caution": "Some of these results are doubtful; see the notes after them.", "structure": {"cell": {"a": 14.137, "b": 6.446, "c": 6.414, "beta": 116.46}, "sites": [["Cd", "4c", 0.1187, 0, 0.8555], ["Sn", "4c", 0.1218, 0.5239, 0.3821], ["Sb", "2a", 0, 0.2653, 0], ["Sb", "4c", 0.2497, 0.2648, 0.7545], ["As", "2b", 0, 0.7585, 0.5]], "relaxed_in": "r²SCAN+rVV10", "starting_structure": "a calculated one from the Open Quantum Materials Database"}, "values": {"plasma_frequency_eV": null, "rms_fermi_velocity_1e5_m_per_s": null, "resistivity_times_mean_free_path_1e-16_ohm_m2": null}, "ground_state": {"method": "r²SCAN+rVV10", "program": "dft", "energy_above_hull_meV_per_atom": 9, "magnetic_order": "none"}, "notes_on_the_results": {"notes": ["BoltzTraP2 interpolated the bands from 1692 irreducible k-points. The sums over the Fermi surface are at 300 K, without spin–orbit coupling. The plasma frequency is Drude's, unscreened. All electrons are taken to have one mean free path λ, which isn't calculated. Correlations that make electrons heavier are left out. The figures below failed a check, so they are only a guide, and aren't given as values.", "The plasma frequency is 0.15 eV at 4° from a, 0.13 along b and 0.13 at 4° from the normal to the ab plane, with a root mean square of 0.14. The root-mean-square velocity is 5.37 × 10⁵ m/s.", "The resistivity times λ is 14000 × 10⁻¹⁶ Ω m² at 15° from a, 18000 along b and 20000 at 15° from the normal to the ab plane, with a harmonic mean of 17000. A product of over 999 isn't given as a value, since it is only rough, and the k-mesh's noise can make it far too low.", "With under 0.02 states per eV and atom at the Fermi level the sums are unsure, since the k-meshes may miss or misjudge such small pockets of carriers. The valence and conduction bands overlap by next to nothing, if at all, so the number of carriers depends strongly on the temperature.", "These figures aren't quite converged: between the two densest k-meshes that were used, the lowest, the middle and the highest plasma frequency differ by 0.00, 0.00 and 0.01 eV, and their root mean square by 5%.", "A plasma frequency under 0.2 eV may be mostly the k-mesh's noise.", "These figures fail our check of the slopes at some points, where the interpolated ones are about 12% too shallow.", "The remaining notes are on the crystal's structure and ground state.", "The ground state's bands, in r²SCAN+rVV10, touch or overlap only slightly, and that functional can close a real gap."]}, "run_times": {"this_property": ["r²SCAN+rVV10 single point with band energies, 7 runs (8 atoms, 200 k-points): from 30 s (bands at 226 k-points) to 4.6 min (bands at 1,692 k-points) on 16 vCPUs (AMD EPYC), summing to 10 min.", "BoltzTraP2, band interpolation and Boltzmann transport, 4 runs (8 atoms, 4 bands): from 3 s (226 irreducible k-points) to 14 s (1,692 irreducible k-points) on 4 vCPUs (AMD EPYC), summing to 25 s.", "Together these used 2.8 vCPU-hours."]}}